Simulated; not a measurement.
{"formula": "Sr6NiAu2", "space_group": "R-3", "property": "Mössbauer parameters", "of": {"nucleus": "197Au"}, "method": {"name": "r²SCAN", "program": "dft", "known_error": "Those of linear gold(I) were 11 to 38% too small, and those of square-planar gold(III) up to 1.9 mm/s off, most of all where the measured one is near zero. These runs use the DFT code's usual PAW data, as the ground state did."}, "notes": ["The hyperfine field rests on the calculated magnetic order, leaves out its orbital and dipolar parts, which can be as large, and isn't given as a value. It has hardly been tested at this nucleus, and may be several times off.", "Spin–orbit coupling is left out, which can move the gradients at and beside Au. In our tests it moved some heavy elements' by next to nothing, and Bi's in Bi₂Se₃ by over half.", "The gradients are those of the magnetic state, whose order, uneven filling of the orbitals or slight distortion can give a site a gradient or an asymmetry that the structure's symmetry forbids.", "The line was fitted to shifts from −1.47 to +2.45 mm/s, so one outside that range may be further off."], "caution": "The crystal's structure or ground state is in some doubt; see the notes after the results.", "values": {"sites": {"Au": {"isomer_shift_mm_per_s": null, "quadrupole_splitting_mm_per_s": -0.25, "Vzz_1e21_V_per_m2": -2.39, "asymmetry": 0, "Vzz_axis": "along c", "contact_hyperfine_field_T": null}}}, "structure": {"cell": {"a": 7.636, "c": 21.524}, "sites": [["Sr", "18f", -0.0028, 0.3177, 0.0816], ["Ni", "3a", 0, 0, 0], ["Au", "6c", 0, 0, 0.1708]], "relaxed_in": "r²SCAN", "starting_structure": "a calculated one from the Alexandria database"}, "ground_state": {"method": "r²SCAN", "program": "dft", "energy_above_hull_meV_per_atom": 87, "magnetic_order": "ferromagnetic", "kind_of_order_is_decided_in_this_method": false}, "notes_on_the_results": {"notes": ["The parameters are for atoms at rest. Velocities are for the γ ray of 77.3 keV. The splitting has the sign of eQVzz, for the ground level's tabulated quadrupole moment Q of +547 mb (Stone, IAEA, INDC(NDS)-0833, 2021).", "At Au the isomer shift comes out as +8.53 mm/s.", "At Au the calculation gives a contact hyperfine field of −12.7 T, counted as positive along the crystal's net spin moment.", "The isomer shift is against a source in Pt, from the density at the nucleus by a straight line that is fitted to the measured shifts of 12 sites. It misses those by nearly a fifth of their range, so the shift isn't given as a value.", "The remaining notes are on the crystal's structure and ground state.", "The magnetic order is undecided, since no order with opposed spins was tried. DFT often gives a metal weak moments that the real one lacks, so this one's may not be real."]}, "run_times": {"this_property": ["r²SCAN single point with electric field gradients (9 atoms, 11×11×11 k-mesh, spin-polarised): 3.2 min on 16 vCPUs (Intel Xeon).", "r²SCAN single point with electric field gradients on a coarser k-mesh as a check (9 atoms, 648 k-points, spin-polarised): 1.8 min on 16 vCPUs (Intel Xeon).", "Together these used 81 vCPU-minutes."]}}